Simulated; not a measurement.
{"subject": "MgZnO₂ with Hf on 3.12% of the Zn sites (6.6×10²⁰ cm⁻³)", "series": ["Dopants on 3.12% of the Zn sites of MgZnO₂ (6.6×10²⁰ cm⁻³)", "Hf on Zn in MgZnO₂"], "host": {"name": "MgZnO₂", "space_group": "Pmc2_1", "conventional_vectors_ang": {"a": [-3.265, 0.0, 0.0], "b": [0.0, 5.614, 0.0], "c": [0.0, 0.0, -5.153]}, "about": "Its lattice was relaxed beforehand in our DFT code, with r²SCAN. It's an ordered model of an alloy whose real crystals are usually disordered.", "conduction_edge_at": "Γ", "valence_edge_at": "Γ"}, "cell": {"about": "One neutral dopant in a periodic cell with the undoped lattice, so the dopants form an ordered array, all of them substitutional, with no pairs, clusters or compensating defects. It doesn't show whether so much can be dissolved, or how much of it would be active in a real sample. In particular, one neutral dopant can't form a negative DX centre by taking another's electron.", "formula": "Mg32Zn31O64Hf", "nearest_dopants_apart_ang": 12.2, "vectors_ang": [[6.529, 0.0, 10.305], [6.529, 0.0, -10.305], [6.529, 11.228, 0.0]]}, "structure": {"method": "r²SCAN in VASP 6.6.1 (our patched build), on a k-mesh of 3×3×3, through Γ, with our own optimiser. PBEsol first relaxed 6 starts with no symmetry in a cell of 64 atoms: the dopant on its site, with its neighbours moved out or in, with a bond broken in either of two ways, and shaken. r²SCAN then relaxed the lowest few there, each with the symmetry that it nearly had, and the best once more with no symmetry and a bond stretched. That search was repeated in a cell of 32 atoms, where free electrons cost more, and its best form, if new, was tried too. The lowest, and up to five others that might be lower at this concentration, were then relaxed in this cell. A form with less symmetry is taken only if it's lower by about 0.03 eV. In r²SCAN, a dopant whose valence differs from the replaced atom's began with a moment, and unless one is given lost it, or was lower without it. A hybrid's own relaxation, which wasn't run, might trap a carrier that this leaves free. This form came from a start that we added for this case, in this cell. ", "known_error": "The search can miss a lower form for a dopant with two or more spare electrons. ", "site": "Zn site, beside 4 O", "point_group": "m", "keeps_the_site's_symmetry": true, "dopant's_move_ang": 0.28, "bonds_ang": ["O 1.972", "O 1.982", "O 1.982", "O 2.050", "O 2.208"], "the_replaced_atom's_bonds_ang": ["O 1.972", "O 1.983", "O 1.983", "O 1.991"], "atoms_near_the_dopant_ang": ["Hf 0.000 0.000 0.000", "O 0.000 1.959 0.233", "O -1.690 -0.998 0.278", "O 1.690 -0.998 0.278", "O 0.000 -0.032 -2.050", "O 0.000 -0.024 2.208", "Mg -1.714 -0.973 2.340", "Mg 1.714 -0.973 2.340", "Zn 0.000 1.950 2.416", "Mg -1.681 2.876 -0.301", "Mg 1.681 2.876 -0.301", "Mg -1.667 -2.919 -0.306", "Mg 1.667 -2.919 -0.306", "Zn 3.380 0.033 -0.323", "Zn -3.380 0.033 -0.323", "Mg 1.636 -0.930 -2.848", "Mg -1.636 -0.930 -2.848", "Zn 0.000 1.914 -2.851", "O 0.000 -3.718 0.300", "O 3.248 1.883 0.300", "O -3.248 1.883 0.300", "O -1.630 -2.792 -2.253", "O 1.630 -2.792 -2.254", "O -1.634 2.830 -2.255", "O 1.634 2.830 -2.255", "O 3.260 -0.011 -2.285", "O -3.260 -0.011 -2.285"], "other_forms": [{"energy_over_it_eV": 0.06, "site": "Zn site, beside 4 O", "point_group": "m", "keeps_the_site's_symmetry": true, "dopant's_move_ang": 0.18, "bonds_ang": ["O 1.936", "O 2.013", "O 2.013", "O 2.046", "O 2.087"]}], "notes": ["Another site or form lies close, and the other methods might prefer it."]}, "lattice_strain": {"method": "r²SCAN in VASP 6.6.1 (our patched build): the doped cell's stress, less the undoped cell's and corrected for the plane waves' cutoff and the forces left on its atoms, over the host's stiffness. This is the strain that would free the cell, to first order, averaged over the dopant's orientations. It includes the free carriers' own effect. The bands below are at the undoped lattice, and the gap's further change is the undoped host's under this strain, in r²SCAN.", "known_error": "Against measured lattices, for 17 dopants in Si, Ge, diamond, GaAs, GaSb and two oxides, the median error in the strain over the dopants' density was 0.25 Å³, or 9%, with every sign right, which passed our check. In those oxides, Nb's in SrTiO₃ was 1% too large, and Sn's in In₂O₃ 37% too small. It has no layered host.", "mean_linear_strain_percent": 0.365, "by_axis_percent": {"along a": 0.441, "along b": 0.546, "along c": 0.109}, "linear_strain_over_the_dopants'_density_ang3": 5.52, "gap's_further_change_eV": -0.031}, "bands": {"method": "Each method is a self-consistent run in VASP 6.6.1 (our patched build) on the structure above, with a Gaussian smearing of 0.08 eV and no spin–orbit coupling. Our own script unfolds its orbitals by projecting them on the host's Bloch states. A doped cell's band edge is where most of the weight of the host's edge state has gone, so the dopant's own states may lie in the gap beyond it. Where the dopant splits degenerate states, an edge or valley is the mean of those that fold onto one k-point of the cell. Changes are from the same cell with no dopant, and an edge's own shift is against the mean potential at the cores of the host's atoms beyond the dopant's neighbours. A share on an atom is that of the weight within all the atoms' spheres. Carriers count as free where over half of their orbital (or 35%, if that gives a whole number of them) lies on the host's few states nearest the edge, or nearly all on its nearest dozen, and the edge itself holds some. Two filled orbitals that share one such state evenly count as one. The plane waves reach 430 eV, with the PAW files Hf_pv, Mg_GW, O_GW and Zn_GW. The undoped host's Fermi surface for that many carriers comes from fine k-meshes of its primitive cell, in the same method, at 0 K, and gives the rigid bands' values. The unfolded band's shift and slope at one pair of k-points then give the values with the dopant, and those with the same carriers in a uniform background in its place. Those points lie away from the array's Bragg planes, on HSE06's surface for the nearest of 0.5, 1, 2 or 3 carriers in the cell. An ordered array also slows an orbital just by mixing in the host's states that it folds nearby, as a random alloy wouldn't. So the slope is divided by that which the same mixture of up to 14 of the nearest would have in the rigid bands. The Fermi level and the edges keep the array's repulsion between those states, except among nearly level ones, whose mean is taken. The optical mass is ne²/ε₀ωp², with ωp unscreened, so a measured plasma edge lies lower by about √ε∞. It has no enhancement by phonons. None of these functionals has the carriers' dynamical screening, which narrows a real doped crystal's gap, and only the hybrid has part of their exchange. The absorption edge is the lowest vertical transition that the carriers don't block, whether or not it's allowed, with no excitons or band tails. The band that holds no carriers is taken to shift as its edge does. The array folds host states near the conduction edge onto each other, and the dopant's self-consistent potential mixes them. The scattering potential is the root-mean-square matrix element between those that first become nearly level, about 0.78 eV from the edge and 0.56 Å⁻¹ apart, times the cell's volume. Where a second band is nearly level at the same wavevector, the mean includes the element with it too, which may be zero by symmetry. In the Born approximation the rate of scattering between them goes as its square. It isn't a mobility, and says nothing of scattering between other states. It's left out where the dopant mixes them strongly with further levels. Levels are from the doped cell's valence edge, and their ranges are over the k-points that were run. The dopant's own are the states with over a quarter of their weight on it, within the energies that were looked at.", "known_error": "The masses missed our check against measured plasma energies: for 10 pairs of host and dopant, HSE06's median error was 32%, and the meta-GGAs' 19 to 34%. In HSE06, Mo in In₂O₃ got no mass, and counts as a miss. P in Ge was within 1%, Sn in In₂O₃ about 10% too light, C in GaAs 45% too heavy, and Nb in SrTiO₃ 65% too light. Two labs' masses for Al in ZnO themselves differ by a factor of 1.8. The rise of the absorption edge, or of the Fermi level over the valence edge, missed our check: for 10 donors in oxides and GaN, HSE06's was always above the measured one, by a median of 0.24 eV, or 82%, and the meta-GGAs' by 0.23 to 0.29 eV. It had the right order in 39 of the 41 pairs of one lab's samples that differ by over 0.05 eV. The gap's narrowing by carriers missed our check: for Si in β-Ga₂O₃ and Zn in GaAs, HSE06 gave only about 12% of that inferred from measurements, and the meta-GGAs about 5%. In our tests on F in ZnO and Al in Si, a cutoff of 620 eV with finer grids moved the meta-GGAs' change of gap, Fermi level and mass by at most 1%. For Al in 54 atoms of Si, a finer k-mesh moved HSE06's by 3%, 1% and under 1%. The array's shape matters. For 147 dopants in two shapes of cell, scaled to one concentration, r²SCAN's change of gap differed by a median of 0.012 eV (28% of it), and for one in ten by over 0.04 eV, or more than its own size. Between two shapes of cell, for 120 donors and acceptors in r²SCAN, the dopant's effect on the Fermi level differed by a median of 0.006 eV (2% of its depth), and for one in ten by over 0.04 eV (9%). Its effect on the mass differed by under 4% of the mass for nine in ten.", "r²SCAN, a meta-GGA": {"k_mesh": "3×3×3, through Γ", "spin": "It was run without spin.", "outcome": "Each dopant gives 2 free electrons to the host's conduction band, or 1.3×10²¹ cm⁻³.", "undoped_gap_eV": 2.659, "gap_change_eV": -0.058, "conduction_edge": {"shift_eV": -0.065, "weight_kept_percent": 97, "on_the_dopant_percent": 1.0}, "valence_edge": {"shift_eV": -0.007, "weight_kept_percent": 90, "on_the_dopant_percent": 0.0, "split_between": [{"shift_eV": -0.096, "weight_percent": 31}, {"shift_eV": 0.061, "weight_percent": 54}]}, "free_electrons": {"with_the_dopant": {"fermi_level_above_the_conduction_edge_eV": 1.091, "fermi_level_above_the_valence_edge_eV": 3.691, "absorption_edge's_rise_eV": 1.043, "optical_mass_in_electron_masses": 0.512, "unscreened_plasma_energy_eV": 1.89}, "undoped_in_a_uniform_background": {"gap_change_eV": -0.03, "fermi_level_above_the_conduction_edge_eV": 1.101, "absorption_edge's_rise_eV": 1.082, "optical_mass_in_electron_masses": 0.504, "unscreened_plasma_energy_eV": 1.9}, "undoped_with_rigid_bands": {"fermi_level_above_the_conduction_edge_eV": 1.096, "absorption_edge's_rise_eV": 1.106, "optical_mass_in_electron_masses": 0.505, "optical_mass_by_axis": {"along a": 0.496, "along b": 0.516, "along c": 0.505}, "unscreened_plasma_energy_eV": 1.9, "states_at_the_fermi_level_per_eV_cm3": 2.3e+21}, "rigid_bands'_change_with_spin_orbit_coupling": {"fermi_level's_depth_eV": 0.0, "optical_mass_percent": 0}}, "band_at_the_fermi_surface": {"slope_over_the_undoped_band's": 0.99, "with_only_the_seven_nearest_put_down_to_the_array": 0.98, "with_the_array's_own_slowing": 0.91, "weight_kept_percent": 91, "on_the_dopant_percent": 0.7, "mostly_in_its_shell": "s", "on_the_replaced_atom_when_undoped_percent": 1.0}, "scattering_potential_for_electrons_eV_ang3": 140.0, "dopant's_own_levels": [{"shell": "d", "lies": "in the conduction band", "mean_eV": 5.41, "range_eV": [5.3, 5.52], "filled_percent": 0, "on_the_dopant_percent": 59}, {"shell": "d", "lies": "in the conduction band", "mean_eV": 5.98, "range_eV": [5.77, 6.18], "filled_percent": 0, "on_the_dopant_percent": 38}], "energies_looked_at_eV": [-1.1, 6.1], "notes": ["The dopant's effect on the Fermi level's depth is uncertain, as another method's note shows."]}, "TASK, a meta-GGA made for band gaps": {"k_mesh": "3×3×3, through Γ", "spin": "It was run without spin.", "outcome": "Each dopant gives 2 free electrons to the host's conduction band, or 1.3×10²¹ cm⁻³.", "undoped_gap_eV": 3.782, "gap_change_eV": -0.132, "conduction_edge": {"shift_eV": -0.135, "weight_kept_percent": 96, "on_the_dopant_percent": 1.1}, "valence_edge": {"shift_eV": -0.003, "weight_kept_percent": 90, "on_the_dopant_percent": 0.0, "split_between": [{"shift_eV": -0.069, "weight_percent": 30}, {"shift_eV": 0.052, "weight_percent": 54}]}, "free_electrons": {"with_the_dopant": {"fermi_level_above_the_conduction_edge_eV": 1.024, "fermi_level_above_the_valence_edge_eV": 4.675, "absorption_edge's_rise_eV": 0.901, "optical_mass_in_electron_masses": 0.52, "unscreened_plasma_energy_eV": 1.87}, "undoped_in_a_uniform_background": {"gap_change_eV": -0.094, "fermi_level_above_the_conduction_edge_eV": 1.033, "absorption_edge's_rise_eV": 0.947, "optical_mass_in_electron_masses": 0.51, "unscreened_plasma_energy_eV": 1.89}, "undoped_with_rigid_bands": {"fermi_level_above_the_conduction_edge_eV": 1.021, "absorption_edge's_rise_eV": 1.029, "optical_mass_in_electron_masses": 0.515, "optical_mass_by_axis": {"along a": 0.502, "along b": 0.531, "along c": 0.513}, "unscreened_plasma_energy_eV": 1.88, "states_at_the_fermi_level_per_eV_cm3": 2.3e+21}}, "band_at_the_fermi_surface": {"slope_over_the_undoped_band's": 0.99, "with_only_the_seven_nearest_put_down_to_the_array": 0.98, "with_the_array's_own_slowing": 0.86, "weight_kept_percent": 87, "on_the_dopant_percent": 0.7, "mostly_in_its_shell": "d", "on_the_replaced_atom_when_undoped_percent": 1.1}, "scattering_potential_for_electrons_eV_ang3": 170.0, "dopant's_own_levels": [{"shell": "d", "lies": "in the conduction band", "mean_eV": 6.14, "range_eV": [5.94, 6.27], "filled_percent": 0, "on_the_dopant_percent": 68}, {"shell": "d", "lies": "in the conduction band", "mean_eV": 6.87, "range_eV": [6.72, 7.15], "filled_percent": 0, "on_the_dopant_percent": 41}], "energies_looked_at_eV": [-1.1, 7.2], "notes": ["The dopant's effect on the Fermi level's depth is uncertain. Against the uniform background it's -0.01 eV by the sampled k-points, but -0.05 eV by the two cells' own k-meshes, of a depth of 1.02 eV."]}, "LAK, a meta-GGA made for gaps and bonding": {"k_mesh": "3×3×3, through Γ", "spin": "It was run without spin.", "outcome": "Each dopant gives 2 free electrons to the host's conduction band, or 1.3×10²¹ cm⁻³.", "undoped_gap_eV": 2.854, "gap_change_eV": -0.048, "conduction_edge": {"shift_eV": -0.054, "weight_kept_percent": 97, "on_the_dopant_percent": 1.0}, "valence_edge": {"shift_eV": -0.006, "weight_kept_percent": 90, "on_the_dopant_percent": 0.0, "split_between": [{"shift_eV": -0.092, "weight_percent": 31}, {"shift_eV": 0.063, "weight_percent": 53}]}, "free_electrons": {"with_the_dopant": {"fermi_level_above_the_conduction_edge_eV": 1.078, "fermi_level_above_the_valence_edge_eV": 3.884, "absorption_edge's_rise_eV": 1.038, "optical_mass_in_electron_masses": 0.512, "unscreened_plasma_energy_eV": 1.89}, "undoped_in_a_uniform_background": {"gap_change_eV": -0.011, "fermi_level_above_the_conduction_edge_eV": 1.087, "absorption_edge's_rise_eV": 1.084, "optical_mass_in_electron_masses": 0.504, "unscreened_plasma_energy_eV": 1.9}, "undoped_with_rigid_bands": {"fermi_level_above_the_conduction_edge_eV": 1.084, "absorption_edge's_rise_eV": 1.092, "optical_mass_in_electron_masses": 0.505, "optical_mass_by_axis": {"along a": 0.496, "along b": 0.513, "along c": 0.505}, "unscreened_plasma_energy_eV": 1.9, "states_at_the_fermi_level_per_eV_cm3": 2.3e+21}}, "band_at_the_fermi_surface": {"slope_over_the_undoped_band's": 0.99, "with_only_the_seven_nearest_put_down_to_the_array": 0.98, "with_the_array's_own_slowing": 0.9, "weight_kept_percent": 91, "on_the_dopant_percent": 0.7, "mostly_in_its_shell": "s", "on_the_replaced_atom_when_undoped_percent": 1.0}, "scattering_potential_for_electrons_eV_ang3": 140.0, "dopant's_own_levels": [{"shell": "d", "lies": "in the conduction band", "mean_eV": 5.76, "range_eV": [5.35, 6.35], "filled_percent": 0, "on_the_dopant_percent": 51}], "energies_looked_at_eV": [-1.1, 6.3], "notes": ["The dopant's effect on the Fermi level's depth is uncertain, as another method's note shows."]}, "no_result": {"HSE06": "It wasn't run in this cell."}, "agreement": "The methods agree on the number of free carriers. At the undoped lattice the gap narrows in r²SCAN, TASK and LAK. Against the rigid bands', the optical mass changes by no more than 8% in r²SCAN, TASK and LAK."}, "run_times": ["PBEsol relaxation of a doped cell in VASP, 12 runs (32 to 64 atoms): 161 to 2,521 s each on 8 vCPUs (AMD EPYC, Intel Xeon).", "r²SCAN relaxation of a doped cell in VASP, 10 runs (32 to 128 atoms): 633 to 10,049 s each on 32 vCPUs (AMD EPYC, Intel Xeon).", "r²SCAN bands of the doped cell in VASP (128 atoms): 1,839 s on 32 vCPUs (AMD EPYC).", "r²SCAN bands of the undoped cell in VASP (128 atoms): 1,455 s on 32 vCPUs (AMD EPYC).", "r²SCAN bands of the undoped cell with carriers in a uniform background in VASP (128 atoms): 1,811 s on 32 vCPUs (Intel Xeon).", "TASK bands of the doped cell in VASP (128 atoms): 2,577 s on 32 vCPUs (AMD EPYC).", "TASK bands of the undoped cell in VASP (128 atoms): 2,196 s on 32 vCPUs (AMD EPYC).", "TASK bands of the undoped cell with carriers in a uniform background in VASP (128 atoms): 2,818 s on 32 vCPUs (Intel Xeon).", "LAK bands of the doped cell in VASP (128 atoms): 1,591 s on 32 vCPUs (Intel Xeon).", "LAK bands of the undoped cell in VASP (128 atoms): 1,495 s on 32 vCPUs (AMD EPYC).", "LAK bands of the undoped cell with carriers in a uniform background in VASP (128 atoms): 2,332 s on 32 vCPUs (AMD EPYC).", "r²SCAN stress of the doped cell in VASP (128 atoms): 2,510 s on 32 vCPUs (AMD EPYC).", "r²SCAN stress of the undoped cell in VASP (128 atoms): 3,729 s on 32 vCPUs (AMD EPYC)."]}